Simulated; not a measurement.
{"formula": "Lu(ClO4)3·3H2O", "space_group": "P-1", "property": "refractive index and optical absorption", "method": {"name": "r²SCAN+rVV10 by independent particles, moved to HSE06's gap, without excitons, local fields, phonons or spin–orbit coupling", "program": "dft", "known_error": "In our tests on 54 crystals with direct gaps over 1.2 eV, it missed the refractive index measured below the gap by 3% on average, while Abbe numbers were about a quarter too high, and absorption near the edge was often only half the measured."}, "notes": ["Local fields would lower the index and the absorption most for light polarised perpendicular to its chains.", "r²SCAN puts lutetium's filled 4f level too high, so it may form the valence top here or mix into it, where a real crystal's doesn't.", "The onsets share the error of HSE06's gap. In our tests on 19 crystals other than halides to which it gave over 6 eV, HSE06 missed the measured gap, mostly an edge of absorption, by 0.65 eV on average, and was usually too narrow.", "The remaining notes are on the crystal's structure and ground state.", "The gap in r²SCAN+rVV10 is typically 20 to 30% too narrow, by our tests."], "values": {"refractive_index_at_long_wavelengths": 1.6, "electronic_permittivity": 2.56, "refractive_index_at_589_nm": 1.61, "refractive_index_at_589_nm_by_polarisation": {"nearly perpendicular to the ac plane": 1.6, "at 38° from a": 1.61, "at 48° from c": 1.62}, "birefringence_at_long_wavelengths": 0.014, "birefringence_at_589_nm": 0.014, "abbe_number": 75, "onset_of_direct_absorption_at_1_per_μm_eV": 8.26, "onset_above_band_gap_eV": 0.37, "onset_of_direct_absorption_at_10_per_μm_eV": 8.73, "direct_absorption_at_589_nm_per_μm": 0, "efficiency_of_an_ideal_solar_cell_0.5_μm_thick_by_direct_absorption_percent": 0.0}, "structure": {"cell": {"a": 7.348, "b": 8.25, "c": 10.312, "alpha": 80.01, "beta": 79.74, "gamma": 64.03}, "sites": [["Lu", "2i", 0.2025, 0.4955, 0.2443], ["H", "2i", 0.0575, 0.7767, 0.0199], ["H", "2i", 0.1319, 0.2401, 0.8935], ["H", "2i", 0.1179, 0.6918, 0.4787], ["H", "2i", 0.2358, 0.768, 0.3624], ["H", "2i", 0.3897, 0.7901, 0.8036], ["H", "2i", 0.4241, 0.7672, 0.6517], ["Cl", "2i", 0.0467, 0.1451, 0.2589], ["Cl", "2i", 0.277, 0.2742, 0.5724], ["Cl", "2i", 0.4947, 0.2779, 0.9461], ["O", "2i", 0.0142, 0.7213, 0.1034], ["O", "2i", 0.0287, 0.9069, 0.8389], ["O", "2i", 0.0933, 0.3, 0.1946], ["O", "2i", 0.1082, 0.7976, 0.6304], ["O", "2i", 0.1482, 0.404, 0.6679], ["O", "2i", 0.1733, 0.3315, 0.4512], ["O", "2i", 0.1828, 0.6761, 0.3882], ["O", "2i", 0.2312, 0.0016, 0.301], ["O", "2i", 0.2952, 0.0973, 0.6236], ["O", "2i", 0.3464, 0.4259, 0.0212], ["O", "2i", 0.3408, 0.8387, 0.9775], ["O", "2i", 0.3973, 0.1791, 0.9093], ["O", "2i", 0.4255, 0.6407, 0.1738], ["O", "2i", 0.4685, 0.2863, 0.5417], ["O", "2i", 0.488, 0.7259, 0.7329]], "relaxed_in": "r²SCAN+rVV10", "starting_structure": "a calculated one from the Materials Project"}, "ground_state": {"method": "r²SCAN+rVV10", "program": "dft", "energy_above_hull_meV_per_atom": 58, "magnetic_order": "none"}, "notes_on_the_results": {"notes": ["Every transition is moved up by 1.39 eV, which makes the least direct gap 7.92 eV, as in HSE06. The band gap in HSE06 is 7.89 eV, and without phonons nothing is absorbed between the two.", "The transition across r²SCAN+rVV10's least direct gap, at Γ, is forbidden or nearly so: its Kane energy 2|p|²/m is under 0.01 eV. The first transition at that point whose mean Kane energy is 1 eV or more lies 1.17 eV higher.", "Direct absorption that is under 1 per μm, but can still matter in a thick piece, begins at the least direct gap of 7.92 eV.", "Some polarisation reaches 1 per μm at 8.22 eV, and at 8.35 eV all of them do, a spread of 0.13 eV. The first polarisation lies at 36° from a and the last at 47° from c, 85° apart.", "Up to 15 eV, the mean ε₂, smoothed by 0.1 eV, has peaks of 3.8 at 10.5 eV and 2.9 at 12.0 eV."]}, "run_times": {"this_property": ["HSE06 single point with band energies (50 atoms, 12 k-points, bands at 6 k-points): 37 s on 16 vCPUs (AMD EPYC).", "r²SCAN+rVV10 single point with independent-particle optics (50 atoms, 48 k-points, 297 bands, k·p interpolation between the k-points): 71 s on 16 vCPUs (AMD EPYC).", "r²SCAN+rVV10 single point with independent-particle optics (50 atoms, 48 k-points, 1 k-point for the optics, 108 empty bands): 56 s on 16 vCPUs (AMD EPYC).", "Together these used 44 vCPU-minutes."]}}